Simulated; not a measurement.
{"formula": "EuPt2Si2", "space_group": "P4/nmm", "property": "magnetic moments under pressure", "method": {"name": "r²SCAN, from cells of slightly less and more volume with the shape and atoms relaxed, at 0 K", "program": "dft", "known_error": "In our tests of r²SCAN on three strongly magnetic metals, the net moment's fall with pressure was within 12% of the measured one in two of them, but three times too small in YFe₂, and in 29 crystals whose d ln m/d ln V was 1 or more, another meta-GGA found no magnetic order in half, and typically differed by a factor of two in the rest."}, "notes": ["The values leave out spin–orbit coupling.", "The remaining notes are on the crystal's structure and ground state.", "r²SCAN puts Eu's filled 4f levels too high, which narrows the gap of a compound of divalent Eu or closes it, and its volume can be 5% too small. It also binds trivalent Eu too weakly, by about 0.6 eV for each Eu atom beyond its usual error, in our test against measurement.", "r²SCAN can choose the wrong magnetic order in a metal."], "caution": "The crystal's structure or ground state is in some doubt; see the notes after the results.", "values": {"log_moment_slope_with_log_volume": 0.03, "hydrostatic_bulk_modulus_GPa": 139}, "structure": {"origin_choice": 2, "cell": {"a": 4.241, "c": 9.887}, "sites": [["Eu", "2c", 0.25, 0.25, 0.2556], ["Pt", "2a", 0.75, 0.25, 0], ["Pt", "2c", 0.25, 0.25, 0.6232], ["Si", "2b", 0.75, 0.25, 0.5], ["Si", "2c", 0.25, 0.25, 0.8695]], "relaxed_in": "r²SCAN", "starting_structure": "a calculated one from the Open Quantum Materials Database"}, "ground_state": {"method": "r²SCAN", "program": "dft", "energy_above_hull_meV_per_atom": 0, "magnetic_order": "antiferromagnetic"}, "notes_on_the_results": {"notes": ["With 2% less and more volume (steps of 0.02 in ln V), and the shape and atoms relaxed, in the same magnetic order, the pressure changes by +2.92 and −2.65 GPa, which is a bulk modulus of 139 GPa. Each 1% of volume changes a by 0.40% and c by 0.19%.", "The integral of the spin density's size, which is 1.40 μB per atom, changes by −0.05% when squeezed and by +0.05% when stretched, so d ln m/d ln V is 0.03.", "The remaining notes are on the crystal's structure and ground state.", "Spin–orbit coupling takes the ground state's density of states at the Fermi level from 0.68 to 0.96 per eV per atom. So large a change may come from a sharp peak, and is then unreliable."]}, "run_times": {"this_property": ["r²SCAN relaxation in a fixed cell, 8 runs (20 atoms, 240 k-points, spin-polarised): from 66 s (3 steps) to 1.9 min (4 steps) on 16 vCPUs (AMD EPYC), summing to 12 min."]}}